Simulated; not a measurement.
{"formula": "Sr2Mg16Ag", "space_group": "R3m", "property": "relaxed structure and formation energy", "method": {"name": "r²SCAN", "program": "dft", "known_error": "On alloys and other crystals with few anions or none in our tests, it missed measured formation enthalpies by 0.05 eV per atom and volumes by 1.5% on average. Its competing phases and elements may have used any of our builds. Put on one zero, their energies agreed within 0.13 meV per atom in nine of ten, but about one magnetic run in fifty ended in another state."}, "notes": ["A learned potential took the relaxation's first steps, and DFT finished it. No distortion of lower symmetry was looked for, except any that an order of spins or orbitals brings, so the crystal may be unstable against one.", "The hull is built from a list of measured and predicted phases of these elements, in the same method. Most of those were relaxed by a learned potential and then loosely by DFT, which in a few left the potential's cell as it was.", "In our tests the cohesive energies of 22 transition metals missed by 0.4 eV per atom on average, and a compound carries its elements' errors in proportion.", "The states at the Fermi level are averaged over about 0.1 eV.", "A label such as Sr1 counts that element's sites, in the structure's order.", "The formation energy is relative to fcc Sr (ferromagnetic in r²SCAN, unlike the real metal; the moments lower that metal by about 8 meV per Sr atom), hcp Mg and fcc Ag.", "Our list of phases has no other structure of this formula, so none was compared."], "values": {"formation_energy_eV_per_atom": -0.051, "energy_above_hull_meV_per_atom": 26, "cohesive_energy_eV_per_atom": 1.83, "band_gap_eV": 0.0, "states_at_fermi_level_per_eV_per_atom": 0.47, "unenhanced_sommerfeld_coefficient_mJ_per_K2_per_mol_of_atoms": 1.1, "density_g_per_cm3": 2.33, "volume_Å3_per_atom": 25.21, "magnetic_order": "none", "dimensions_of_bonding": 3, "is_polar": true, "nearest_neighbours_Å": {"Mg–Ag": 2.89, "Mg–Mg": 2.97, "Sr–Ag": 3.55, "Sr–Mg": 3.69}, "neighbours": {"Sr1": "1 Ag at 3.55 Å and 18 Mg at 3.69 to 4.06 Å", "Sr2": "19 Mg at 3.69 to 4.05 Å", "Mg1": "1 Ag at 2.89 Å, 12 Mg (3 at 3.32, 3 at 3.33 and 6 at 3.35 Å) and 1 Sr at 3.82 Å", "Mg2": "8 Mg at 2.97 to 3.18 Å, 1 Ag at 3.21 Å and 3 Sr (1 at 3.81, 1 at 3.82 and 1 at 4.06 Å) [distorted icosahedron]", "Mg3": "9 Mg at 3.04 to 3.33 Å and 3 Sr (1 at 3.80, 1 at 3.84 and 1 at 4.05 Å) [distorted icosahedron]", "Mg4": "9 Mg at 2.97 to 3.32 Å, 1 Ag at 3.09 Å and 2 Sr at 3.90 and 4.02 Å [icosahedron]", "Mg5": "9 Mg at 2.98 to 3.35 Å, 1 Ag at 3.45 Å and 2 Sr at 3.69 Å [distorted icosahedron]", "Ag": "13 Mg at 2.89 to 3.45 Å and 1 Sr at 3.55 Å"}, "lowest_mixture_of_other_formulas": [{"formula": "Sr2Mg17", "space_group": "P6_3/mmc", "share_of_atoms": 0.616, "formation_energy_eV_per_atom": -0.053, "structure_is_from": "the Materials Project"}, {"formula": "SrMg9Ag2", "space_group": "I4_1/amd", "share_of_atoms": 0.316, "formation_energy_eV_per_atom": -0.124, "structure_is_from": "Alexandria"}, {"formula": "Sr6Mg23", "space_group": "Fm-3m", "share_of_atoms": 0.068, "formation_energy_eV_per_atom": -0.082, "structure_is_from": "the Materials Project"}], "energy_above_that_mixture_meV_per_atom": 26}, "structure": {"cell": {"a": 10.418, "c": 15.288}, "sites": [["Sr", "3a", 0, 0, 0], ["Sr", "3a", 0, 0, 0.3289], ["Mg", "3a", 0, 0, 0.5788], ["Mg", "9b", 0.1657, 0.8343, 0.8442], ["Mg", "9b", 0.1666, 0.8334, 0.1517], ["Mg", "9b", 0.1707, 0.8293, 0.4982], ["Mg", "18c", 0.0379, 0.3714, 0.332], ["Ag", "3a", 0, 0, 0.7679]], "relaxed_in": "r²SCAN", "before_relaxation": {"source": "a calculated one from the Alexandria database", "space_group": "R3m", "cell": {"a": 10.45, "c": 15.335}, "sites": [["Sr", "3a", 0, 0, 0], ["Sr", "3a", 0, 0, 0.3298], ["Mg", "3a", 0, 0, 0.5781], ["Mg", "9b", 0.1653, 0.8347, 0.8451], ["Mg", "9b", 0.1669, 0.8331, 0.1516], ["Mg", "9b", 0.1699, 0.8301, 0.4988], ["Mg", "18c", 0.038, 0.3713, 0.3324], ["Ag", "3a", 0, 0, 0.7685]]}}, "notes_on_the_results": {"notes": ["The relaxed crystal is itself among the listed phases, one from Alexandria.", "No moments survive from a start with parallel spins."]}, "run_times": {"relaxation_and_ground_state": ["The learned potential PET-MAD, first guess at the structure, which DFT may not use (19 atoms): 9 s on 4 vCPUs (Intel Xeon).", "r²SCAN single point, 2 runs (19 atoms): 21 s (80 k-points, light settings) and 39 s (3×3×3 k-mesh, spin-polarised) on 4 vCPUs (AMD EPYC).", "r²SCAN single point, 2 runs (19 atoms): 10 s (80 k-points, spin-polarised, light settings) and 16 s (200 k-points) on 16 vCPUs (AMD EPYC).", "r²SCAN relaxation (19 atoms, 108 k-points, 4 steps): 16 s on 16 vCPUs (AMD EPYC).", "r²SCAN single point with band energies (19 atoms, 108 k-points, bands at 69 k-points): 25 s on 16 vCPUs (AMD EPYC).", "Together these used 22 vCPU-minutes."]}}